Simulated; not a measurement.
{"formula": "Ca8NiIn2", "space_group": "C2/m", "property": "orbital make-up of the electronic states", "method": {"name": "r²SCAN, with Löwdin's projections of the states", "program": "our DFT code", "known_error": "In our tests on 61 crystals, our DFT code and VASP agreed within 0.05 eV on a centre and 1 point on a share nine times in ten, but another choice of orbitals often changes a share by 10 to 60% of itself, and typically moves a centre by 0.1 eV, or by 0.3 for an early metal's d and 0.7 for a metal's p."}, "notes": ["Our DFT code projects the states on free atoms' orbitals, made orthogonal by Löwdin's method, and our own script averages over energy, so counts and shares are approximate.", "A shell's centre is the mean energy of the middle 80% of its filled states, over all its element's atoms, and its marks are the means around their 10% and 90% points. Its count includes its share of the bonds, so a formally empty shell has one too.", "Energies are from the Fermi level, and states are counted down to −12 eV, or −17 for In 5s and In 5p. A shell may have gaps between its marks, so its centre is a mean and needn't be a level. Weight in a distant band can pull a mark far out, and the centre too.", "Densities of states are of both spins, and are converged to about 5%, except beside narrow peaks and in dips. Those at the Fermi level are averaged over about 0.1 eV, so beside a steep edge they take in its tail.", "The rest of the states lies in shells that aren't named, such as most elements' outer s, or in no orbital, as between the atoms. Most metals' empty p shells aren't projected on, so their neighbours' counts and shares take in part of that weight.", "The empty d shell of Ca is projected on for the shares, and not for the counts.", "The d shell of Ca is wide enough to take in part of the neighbours' states, so its weight at the Fermi level can be too high.", "These states are calculated without spin–orbit coupling, which would split In 5p.", "The remaining notes are on the crystal's structure and ground state.", "r²SCAN can give a metal moments that are too large, or that the real one lacks, and can choose the wrong order."], "values": {"filled_shells": {"Ni 3d": {"electrons_per_atom": 9.1, "centre_eV": -1.46, "lower_mark_eV": -1.8, "upper_mark_eV": -1.1}, "In 5s": {"electrons_per_atom": 1.7, "centre_eV": -5.18, "lower_mark_eV": -5.8, "upper_mark_eV": -2.5}, "In 5p": {"electrons_per_atom": 3.9, "centre_eV": -1.12, "lower_mark_eV": -2.3, "upper_mark_eV": -0.3}}, "states_at_the_fermi_level_per_eV_per_atom": 0.65, "mean_states_per_eV_per_atom_in_ranges_from_the_fermi_level": {"−1.5 to 0 eV": 0.92, "−0.3 to 0 eV": 0.65, "0 to 0.3 eV": 0.61, "0 to 1.5 eV": 0.75}, "shares_at_the_fermi_level_percent": {"Ca 3d": 55, "In 5p": 18, "Ni 3d": 4, "the rest": 24}, "states_at_the_fermi_level_per_eV_per_atom_of_its_element": {"Ca 3d": 0.49, "Ni 3d": 0.25, "In 5s": 0.015, "In 5p": 0.62}}, "structure": {"cell": {"a": 18.549, "b": 5.478, "c": 7.246, "beta": 109.76}, "sites": [["Ca", "4i", 0.0954, 0, 0.4171], ["Ca", "4i", 0.1499, 0, 0.9487], ["Ca", "4i", 0.2941, 0, 0.715], ["Ca", "4i", 0.4801, 0, 0.2101], ["Ni", "2a", 0, 0, 0], ["In", "4i", 0.3216, 0, 0.2985]], "relaxed_in": "r²SCAN", "starting_structure": "a calculated one from the Alexandria database"}, "ground_state": {"method": "r²SCAN", "program": "our DFT code", "energy_above_hull_meV_per_atom": 61, "magnetic_order": "antiferromagnetic"}, "notes_on_the_results": {"notes": ["Within 1.5 eV of the Fermi level the density of states, per eV and atom and averaged over about 0.1 eV, is highest (1.57) at −1.30 eV. It stays above half of that from −1.93 to −0.98 eV, which reaches beyond those 1.5 eV. Within 1.5 eV of the Fermi level it is lowest (0.45) at +0.40 eV."]}, "run_times": {"this_property": ["Our DFT code, r²SCAN single point with density of states, 4 runs (22 atoms, 80 k-points, 560-point k-mesh for the density of states, spin-polarised): 5.1 to 8.4 min each on 16 vCPUs, summing to 28 min.", "Of these, the runs added for the analysis of the shells (methods run: r²SCAN) used 4.5 vCPU-hours.", "Of these, the runs added for the analysis of the Fermi level (methods run: r²SCAN) used 2.9 vCPU-hours.", "A calculation may also rest on runs that weren't added for it."]}}